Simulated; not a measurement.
{"what": "Decomposition of cyclo[C(CCH2)CHCHCHCH] in the gas", "formula": "C7H6", "about": "The first step by which one uncharged molecule falls into two, in the gas, which competes with atomic layer deposition. Routes of several steps, chains of radicals, reactions between molecules and those on surfaces weren't searched, and any of them can be far faster. The molecule is a precursor, a co-reactant or a possible by-product of a cycle that deposits a conductor, and may never have been made. Formulas show which atoms are joined, and no multiple bonds.", "method": {"program": "The DFT code, in Gaussian basis sets, with all electrons and scalar relativity (X2C), but for the values that are marked as in plane waves.", "search": "The learned potential OrbMol-v2 searched each species' shapes, conformers and spins. It also ranked the breaking of every bond outside a ring, and the usual eliminations, in which an atom or group moves through a ring of up to six to another that then leaves. It sought the saddles of up to six with low products. DFT followed the loss of each ligand from a metal, and what the potential found likeliest of the rest. Retro-ene steps, those that break two bonds of a ring, and most within one alkyl group weren't searched.", "structures": "The lowest few forms of each low spin, and the saddles, were relaxed in PBE0-D3(BJ), which also gave the harmonic vibrations. That used x2c-TZVPPall on C and H, and the energies' basis on other atoms.", "energies": "Single points on those structures, each with a search for lower electronic states, in x2c-TZVPPall (quadruple zeta from K on) with added diffuse functions, and with no counterpoise correction. Open shells are unrestricted, and so is a singlet where that lowers it. Each species has the spin that is lowest in ωB97M-V, which is the main method, and a saddle has the molecule's. ωB97M(2) is a double hybrid, which can fail badly for a partly filled d shell.", "CCSD(T)": "On restricted Hartree–Fock orbitals, in x2c-TZVPPall, plus MP2's change on going to x2c-QZVPPall with added diffuse functions. Hf to Hg instead have cc-pwCVTZ-PP and cc-pwCVQZ-PP, with core potentials. The valence is correlated, with any shells just under it. It isn't extrapolated to a complete basis.", "plane_waves": "Four functionals that are used on metals' surfaces are shown for comparison, and enter no rate. They are PAW single points on the same structures and spins, with 10 Å or more between periodic images, and cutoffs centred on 510 or 570 eV. RPBE has no dispersion, and optB88-vdW is close kin to rev-vdW-DF2, so their agreement shows little.", "thermal_terms": "An ideal gas of rigid rotors with unscaled harmonic vibrations, in one conformer. The entropy of modes under about 100 cm⁻¹ is damped by Grimme's formula. All the methods share these terms, and the spin–orbit shift.", "charges_and_bond_orders": "Intrinsic charges come from the DFT code's own form of intrinsic atomic orbitals, and bond orders are Wiberg–Mayer indices in similar orbitals.", "rates": "A channel with a saddle has transition-state theory's rate, with no tunnelling. One without is a rough ceiling, as no path was calculated: the equilibrium constant, times the rate at which its products would rejoin at every collision of hard spheres 5 Å across. That ceiling and kT/h cap every channel. A barrier to rejoining, a change of spin or the need to line up can make the real rate lower by powers of ten. Each is then slowed to 100 Pa of N2 by Lindemann and Hinshelwood's formula, with strong collisions and harmonic states. They're forward rates alone, and an error of 10 kJ/mol changes one 8-fold at 300 °C. The shared entropies' error can be tenfold too, and isn't in the spread."}, "check_against_measurements": "On 36 measured main-group bond enthalpies (nearly all to H, halogens or alkyls, and none of them to Ga or In), ωB97M-V is off by a mean of 10 kJ/mol (3.1%), and passes the marks that were set beforehand. Against 5 measured rates of silanes' and aluminium alkyls' eliminations at high pressure, the rates were off by a mean factor of 18.1 in ωB97M-V, 19.8 in PBE0-D3(BJ) and 86.0 in r²SCAN-D4. As free-energy barriers, in ωB97M-V, 8 differences between them of over 0.2 eV (0.68 on average) were 29% off, and 100% had the right sign. So ωB97M-V missed our pass mark (tenfold, with differences under 50% off and 85% right in sign). No transition metal's rate was checked, nor the slowing at low pressure.", "searched": {"starts_of_the_molecule": 32, "channels_ranked_by_the_learned_potential": 8, "saddles_sought": 0, "saddles_that_it_found": 0}, "doubts": ["A molecule with a ring or a multiple bond often falls apart fastest by a shift of hydrogen, a retro-ene step or its ring's opening, which the total lacks."], "channels": [{"reaction": "cyclo[C(CCH2)CHCHCHCH] → cyclo[C(CCH)CHCHCHCH] + H", "how": "a covalent bond breaks", "products_less_the_molecule": {"enthalpy_at_298_K_kJ_per_mol": {"ωB97M-V": 343.5, "PBE0-D3(BJ)": 339.0, "r²SCAN-D4": 335.8, "ωB97M(2)": 341.9, "CCSD(T)": 343.7}, "agreement": "They agree on its sign, and span 8 kJ/mol, or 2% of ωB97M-V's.", "the_same_in_plane_waves": {"rev-vdW-DF2": 349.8, "r²SCAN+rVV10": 335.6, "optB88-vdW": 345.6, "RPBE": 330.0}, "PBE0-D3(BJ)_entropy_at_298_K_and_1_bar_J_per_mol_K": 120}, "ceiling_on_the_forward_rate_at_300_°C": {"log10_per_s_in_100_Pa_of_N2": {"ωB97M-V": -14.3, "PBE0-D3(BJ)": -13.9, "r²SCAN-D4": -13.6, "ωB97M(2)": -14.1, "CCSD(T)": -14.3}, "in_ωB97M-V": {"at_high_pressure": {"log10_per_s": -14.3, "Arrhenius_energy_kJ_per_mol": 347, "log10_of_the_prefactor_per_s": 17.3}, "log10_of_the_share_of_10_Pa_of_this_reactant_that_this_step_alone_would_split_at_equilibrium": -10.4}}}], "these_channels_together": {"conditions": "10 Pa of the vapour in 100 Pa of N2. In ωB97M-V at 300 °C the fastest is cyclo[C(CCH2)CHCHCHCH] → cyclo[C(CCH)CHCHCHCH] + H, which has only a ceiling. It's for single molecules, with no oligomer counted.", "fastest_of_them_at_300_°C": "the same in every method", "log10_of_the_ceiling_on_the_forward_rate_per_s": {"100 °C": {"ωB97M-V": -31.1, "PBE0-D3(BJ)": -30.5, "r²SCAN-D4": -30.1, "ωB97M(2)": -30.9, "CCSD(T)": -31.2}, "200 °C": {"ωB97M-V": -20.9, "PBE0-D3(BJ)": -20.4, "r²SCAN-D4": -20.1, "ωB97M(2)": -20.8, "CCSD(T)": -21.0}, "300 °C": {"ωB97M-V": -14.3, "PBE0-D3(BJ)": -13.9, "r²SCAN-D4": -13.6, "ωB97M(2)": -14.1, "CCSD(T)": -14.3}, "400 °C": {"ωB97M-V": -9.6, "PBE0-D3(BJ)": -9.2, "r²SCAN-D4": -9.0, "ωB97M(2)": -9.5, "CCSD(T)": -9.6}}, "spread_across_methods_in_powers_of_ten": {"100 °C": 1.1, "200 °C": 0.9, "300 °C": 0.7, "400 °C": 0.6}, "°C_at_which_the_ceiling_on_the_forward_rate_reaches_0.01_per_s": {"ωB97M-V": 660, "PBE0-D3(BJ)": 650, "r²SCAN-D4": 640, "ωB97M(2)": 660, "CCSD(T)": 665}, "°C_at_which_cyclo[C(CCH2)CHCHCHCH] → cyclo[C(CCH)CHCHCHCH] + H_alone_would_split_1%_of_10_Pa_of_its_reactant_at_equilibrium": {"ωB97M-V": "over 800", "PBE0-D3(BJ)": "over 800", "r²SCAN-D4": "over 800", "ωB97M(2)": "over 800", "CCSD(T)": "over 800"}}, "species": [{"species": "cyclo[C(CCH2)CHCHCHCH]", "spin_in_ωB97M-V": "singlet", "in_PBE0-D3(BJ)": {"bond_lengths_Å": {"C–H": [1.08], "C–C": [1.29, 1.31, 1.35, 1.46]}, "dipole_moment_D": 1.07, "highest_filled_level_eV": -6.38, "orbital_gap_eV": 4.61, "zero_point_energy_kJ_per_mol": 269.4, "entropy_at_298_K_J_per_mol_K": 316, "atoms_Å": "C 0.000 0.000 0.000; H -0.291 -0.480 -0.929; H 0.969 0.488 0.035; C -0.783 -0.007 1.030; C -1.578 -0.015 2.077; C -1.616 -1.022 3.139; H -0.978 -1.891 3.177; C -2.572 -0.649 4.014; H -2.851 -1.179 4.913; C -3.183 0.596 3.559; H -3.978 1.116 4.073; C -2.598 0.983 2.407; H -2.812 1.856 1.810"}}, {"species": "cyclo[C(CCH)CHCHCHCH]", "spin_in_ωB97M-V": "doublet", "in_PBE0-D3(BJ)": {"bond_lengths_Å": {"C–H": [1.06, 1.08], "C–C": [1.21, 1.36, 1.39, 1.44, 1.47]}, "atoms_Å": "C 0.000 0.000 0.000; H 0.427 0.218 -0.949; C -0.487 -0.249 1.081; C -1.044 -0.534 2.318; C -0.863 -1.754 3.067; H -0.267 -2.592 2.743; C -1.573 -1.629 4.217; H -1.653 -2.364 5.004; C -2.226 -0.315 4.225; H -2.857 0.056 5.019; C -1.904 0.339 3.080; H -2.215 1.323 2.767"}}, {"species": "H", "spin_in_ωB97M-V": "doublet"}], "relaxed_again_in_plane_waves": {"method": "From the same search, relaxed in rev-vdW-DF2 with the spin held, and with vibrations by finite differences. Its entropy is harmonic, at 1 bar, with softer modes raised to 50 cm⁻¹.", "species": [{"species": "cyclo[C(CCH2)CHCHCHCH]", "in_rev-vdW-DF2": {"spin": "singlet", "entropy_at_298_K_J_per_mol_K": 320, "wavenumbers_cm⁻¹_(imaginary_as_negative)": "127 148 355 462 538 552 610 625 698 742 800 820 882 882 898 951 990 1057 1067 1148 1252 1270 1351 1418 1472 1547 1965 3028 3097 3116 3128 3152 3156"}}]}, "run_times": ["search over shapes, conformers and spins, with the learned potential OrbMol-v2, 2 runs (12 to 13 atoms): 37 to 42 s each on 4 vCPUs (AMD EPYC).", "rev-vdW-DF2 relaxations and vibrations in plane waves, in the DFT code (13 atoms): 878 s on 8 vCPUs (AMD EPYC).", "single points in four functionals in plane waves, in the DFT code, 4 runs (1 to 13 atoms): 71 to 186 s each on 8 vCPUs (AMD EPYC).", "PBE0-D3(BJ) relaxations and vibrations, in the DFT code, 3 runs (1 to 13 atoms): 3 to 117 s each on 4 vCPUs (AMD EPYC).", "single points in four functionals, with PBE0's charges and bond orders, in the DFT code, 3 runs (1 to 13 atoms): 4 to 104 s each on 4 vCPUs (AMD EPYC).", "survey of the ways to fall apart, with the learned potential OrbMol-v2 (13 atoms): 48 s on 4 vCPUs (AMD EPYC).", "CCSD(T) in a triple-zeta basis, and MP2 in a quadruple-zeta one, in the DFT code, 2 runs (12 to 13 atoms): 42 to 367 s each on 16 vCPUs (AMD EPYC).", "CCSD(T) in a triple-zeta basis, and MP2 in a quadruple-zeta one, in the DFT code (1 atoms): 2 s on 4 vCPUs (AMD EPYC)."]}